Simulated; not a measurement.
{"series": "surface segregation, as the face changes (dopant: Sb; its sublattice: anion sites; crystal: InN; cover: none)", "what_changes": "the face", "about": "These values are gathered from the members' own records, and the series may have further members that aren't given here. A pair of members is compared in the methods that have both. The methods disagree on it if two put it in opposite orders, each by more than any stated margin, and it's otherwise too close to tell if one is within that margin. Signs are counted likewise. A percentage is null where the mean size is within the margin. Agreement between methods doesn't show that they're right.", "quantities": [{"quantity": "the segregation energy from a deep layer to the lowest site in the outermost layer of the atoms that it replaces, with any cover left in place, in eV", "methods_and_checks": ["Plane-wave PAW DFT on slabs in the DFT code, with no zero-point terms. The structures were relaxed with r²SCAN+rVV10, and any other method is a single point on those. This sort of step missed our check against measurements. Against 6 measured segregation enthalpies on Si(001) and Ge(001), r²SCAN+rVV10 was off by 0.29 eV on average (53% of their mean size), and too low in 4. On the same structures the error was 0.30 eV (53%) in HSE06-D3(BJ), 0.26 eV (47%) in rev-vdW-DF2, 0.28 eV (51%) in RPBE. Of 9 differences over 0.3 eV between those cases, r²SCAN+rVV10 had the right sign in 8, and was off by 0.39 eV (72%) on average. The references are all one laboratory's, from growth that may not have reached equilibrium, and no compound was checked. RPBE has no dispersion term, so can put a state that dispersion binds, as it does a large adsorbed molecule, far too high. The methods' agreement is therefore also counted without it. "], "members": [{"member": "(0001)-2×2 with metal adatoms", "note": "Its own record lists a doubt.", "r²SCAN+rVV10": -2.13, "HSE06-D3(BJ)": -1.99, "rev-vdW-DF2": -2.07, "RPBE": -2.1}, {"member": "(10-10)", "note": "Its own record lists a doubt.", "r²SCAN+rVV10": -3.6, "HSE06-D3(BJ)": -3.41, "rev-vdW-DF2": -3.52, "RPBE": -3.67}], "agreement": {"margin": 0.03, "all methods but RPBE": {"on_each_member's_sign": {"agree": 2, "disagree": 0}, "on_each_pair's_order": {"agree": 1, "disagree": 0}}, "all methods": {"on_each_member's_sign": {"agree": 2, "disagree": 0}, "on_each_pair's_order": {"agree": 1, "disagree": 0}}, "HSE06-D3(BJ) against r²SCAN+rVV10": {"on_each_member's_sign": {"agree": 2, "disagree": 0}, "on_each_pair's_order": {"agree": 1, "disagree": 0}, "mean_difference": 0.165, "mean_absolute_difference_as_percent_of_the_mean_size": 5.8, "mean_absolute_difference_in_changes_between_members_as_percent_of_their_mean_size": 3.4}, "rev-vdW-DF2 against r²SCAN+rVV10": {"on_each_member's_sign": {"agree": 2, "disagree": 0}, "on_each_pair's_order": {"agree": 1, "disagree": 0}, "mean_difference": 0.07, "mean_absolute_difference_as_percent_of_the_mean_size": 2.4, "mean_absolute_difference_in_changes_between_members_as_percent_of_their_mean_size": 1.4}, "RPBE against r²SCAN+rVV10": {"on_each_member's_sign": {"agree": 2, "disagree": 0}, "on_each_pair's_order": {"agree": 1, "disagree": 0}, "mean_difference": -0.02, "mean_absolute_difference_as_percent_of_the_mean_size": 1.7, "mean_absolute_difference_in_changes_between_members_as_percent_of_their_mean_size": 6.8}}}, {"quantity": "the segregation energy from a deep layer to the lowest site in the second outermost layer of the atoms that it replaces, with any cover left in place, in eV", "methods_and_checks": ["Plane-wave PAW DFT on slabs in the DFT code, with no zero-point terms. The structures were relaxed with r²SCAN+rVV10, and any other method is a single point on those. This sort of step missed our check against measurements. Against 6 measured segregation enthalpies on Si(001) and Ge(001), r²SCAN+rVV10 was off by 0.29 eV on average (53% of their mean size), and too low in 4. On the same structures the error was 0.30 eV (53%) in HSE06-D3(BJ), 0.26 eV (47%) in rev-vdW-DF2, 0.28 eV (51%) in RPBE. Of 9 differences over 0.3 eV between those cases, r²SCAN+rVV10 had the right sign in 8, and was off by 0.39 eV (72%) on average. The references are all one laboratory's, from growth that may not have reached equilibrium, and no compound was checked. RPBE has no dispersion term, so can put a state that dispersion binds, as it does a large adsorbed molecule, far too high. The methods' agreement is therefore also counted without it. "], "members": [{"member": "(0001)-2×2 with metal adatoms", "note": "Its own record lists a doubt. The program warned of one of its states in rev-vdW-DF2 and RPBE.", "r²SCAN+rVV10": -0.51, "HSE06-D3(BJ)": -0.46, "rev-vdW-DF2": -0.56, "RPBE": -0.57}, {"member": "(10-10)", "note": "Its own record lists a doubt.", "r²SCAN+rVV10": -1.34, "HSE06-D3(BJ)": -1.07, "rev-vdW-DF2": -1.3, "RPBE": -1.36}], "agreement": {"margin": 0.03, "all methods but RPBE": {"on_each_member's_sign": {"agree": 2, "disagree": 0}, "on_each_pair's_order": {"agree": 1, "disagree": 0}}, "all methods": {"on_each_member's_sign": {"agree": 2, "disagree": 0}, "on_each_pair's_order": {"agree": 1, "disagree": 0}}, "HSE06-D3(BJ) against r²SCAN+rVV10": {"on_each_member's_sign": {"agree": 2, "disagree": 0}, "on_each_pair's_order": {"agree": 1, "disagree": 0}, "mean_difference": 0.16, "mean_absolute_difference_as_percent_of_the_mean_size": 17.3, "mean_absolute_difference_in_changes_between_members_as_percent_of_their_mean_size": 26.5}, "rev-vdW-DF2 against r²SCAN+rVV10": {"on_each_member's_sign": {"agree": 2, "disagree": 0}, "on_each_pair's_order": {"agree": 1, "disagree": 0}, "mean_difference": -0.005, "mean_absolute_difference_as_percent_of_the_mean_size": 4.9, "mean_absolute_difference_in_changes_between_members_as_percent_of_their_mean_size": 10.8}, "RPBE against r²SCAN+rVV10": {"on_each_member's_sign": {"agree": 2, "disagree": 0}, "on_each_pair's_order": {"agree": 1, "disagree": 0}, "mean_difference": -0.04, "mean_absolute_difference_as_percent_of_the_mean_size": 4.3, "mean_absolute_difference_in_changes_between_members_as_percent_of_their_mean_size": 4.8}}}]}